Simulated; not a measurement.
{"step": "SiH2Cl2* → SiH2Cl* + Cl*", "covered_by": "Co*, 24 in the cell, or 20.5 a nm²", "face": "CoSi(100)", "about": "Part of a network of reactions for the thermal atomic layer deposition of CoSi on itself. The slab was cut from the crystal at rev-vdW-DF2's lattice (a = 4.419 Å), and is 7.5 Å thick, with its lowest 50% of atoms held and Co and Si outermost. In rev-vdW-DF2 it had the lowest surface energy, by only 1 to 3%, of 29 endings of 6 low-index faces that aren't polar, each in its smallest cell, at chemical potentials midway between those of the film's equilibria with its two neighbouring solids. In rev-vdW-DF2's tests of this slab with Cl, CO and an adatom, a finer k-mesh than the energies' moved an energy of adsorption by up to 0.008 eV (0.5%), a wider cell (where the site was the same) by 0.005 eV (0.3%), and more held layers by 0.01 eV (0.7%), where the percentages are of those energies' mean size. The clean slab has no moment in rev-vdW-DF2, but r²SCAN+rVV10 has a magnetic state that is 20 meV an atom lower, which isn't used.", "method": "Plane-wave PAW DFT in our DFT code. rev-vdW-DF2 made the structures and vibrations, from starts that learned potentials proposed, and r²SCAN+rVV10, optB88-vdW and RPBE are single points on those structures. optB88-vdW is close kin to rev-vdW-DF2, so their agreement shows little. RPBE has no dispersion, so it binds large fragments too weakly, to the slab and to each other. A star marks what is adsorbed. Energies are electronic, with no zero-point energy unless they say so. PET-MAD ran with D3 dispersion. The slab is Co48Si48, with its lowest 48 atoms held, in a cell of 1.17 nm² by 27.5 Å, with a dipole correction. Its k-mesh is 2×2 shifted for structures and 3×3 for energies, which are extrapolated from a Gaussian smearing of 0.2 eV. Each energy had a search for lower electronic states. rev-vdW-DF2's also tested for a magnet, and the other methods have spin only where it found one. In a bond or a structure the slab's atoms are marked (s) and the layer's (l), and z is from the slab's highest atom under the layer alone. Atoms count as bonded within 1.22 times the sum of their covalent radii plus 0.1 Å, and hollows of different stacking aren't told apart. Wavenumbers are with the slab held still, so by the reduced mass the stretch of a bond to one of its atoms is too low, by up to about half where that atom is much the lighter. The layer is held still too, so the stretch of a heavy atom's bond to one of its light atoms can be several times too low. The layer serves as the surface. Its atoms stay near their places in the lowest arrangement found in which all touch the slab, and none of the slab's moves by over about 1.8 Å. Each energy is taken against that layer alone. Whatever the equation names is added to the whole layer. Whether such a layer would form, or last at a process's temperature, isn't tested here. Each reactant and product is at its lowest found, in a cell of its own with the whole layer. But SiH2Cl2* was sought by landing the free molecule, so a lower form may lie behind a barrier. A path may pass through such a form, and the values still count from the given one.", "the_layer_alone_in_rev-vdW-DF2": {"copies_by_their_bonds": {"Co to 1 Co and 1 Si": 12, "Co to 2 Co and 3 Si": 6, "Co to 3 Co and 2 Si": 6}, "contacts_of_bonding_length_between_copies": {"Co–Co": 72}}, "search": "The learned potential PET-MAD began 18 scans and 40 guesses with the bonds half made, and refined the lowest. DFT tried 1 of its lowest paths, and a lower one may exist. Moves between sites are taken to be faster than the step.", "known_errors": ["Against 15 barriers of small molecules on Ru, Rh, Ir and NiAl, derived from measurements (three are those of functionals that match molecular beams, one of them RPBE), the mean absolute error was 0.41 eV (46% of the mean size) in rev-vdW-DF2, 0.50 (55%) in r²SCAN+rVV10, 0.35 (39%) in optB88-vdW and 0.16 (18%) in RPBE. On average rev-vdW-DF2 put the 7 from the gas 0.56 eV (77%) too low, the 5 splittings on the surface 0.29 eV (31%) too low and the 3 recombinations 0.28 eV (22%) too high. In rev-vdW-DF2, 29 differences between them of over 0.2 eV (0.87 on average) were 58% off, and 86% had the right sign. So rev-vdW-DF2 missed our pass mark (0.2 eV and 25%, with differences under 50% off and 85% right in sign). RPBE met it. Trends between faces are barely tested. No measured case had a halogen, a precursor or a large ligand, or was on Mo or a silicide.", "That check is of clean faces. Among spectators only two values were checked, water's binding among O on Ru and CO's barrier to burning among O on Rh (with 0.44 of a layer, against the measured 0.5), and the mean absolute error was 0.18 eV (20% of the mean size) in rev-vdW-DF2, 0.33 (37%) in r²SCAN+rVV10, 0.18 (21%) in optB88-vdW and 0.27 (30%) in RPBE. These are too few for a pass.", "A lower arrangement may exist. A fragment that is no step's reactant has seldom had such a start.", "Of 161 random states and tops on covered faces, a search twice as long from another seed found one lower by over 0.1 eV for 29 (18%), by 1.12 eV at most, and only a higher one for 25. It found one for 1 of the 2 that had none.", "In 14 random cases with no spin in the narrower cells, VASP's r²SCAN+rVV10 gave the saddles' heights over their two ends within 0.008 eV of this program's on average (1.0% of their mean size), and 0.04 eV at worst."], "outcome": "The top is a saddle that was converged on DFT's forces, with a negative curvature along its mode. DFT relaxations from its two sides gave the structures before and after it. Those could stop at 0.05 eV/Å, so either may be a shelf and no true minimum. The saddle's mode hardly changes the reacting Cl–Si distance, so it's mainly another motion, such as a turn, a slide or an approach to the slab.", "top_above_the_reactants_eV": {"covered": {"rev-vdW-DF2": 0.09, "r²SCAN+rVV10": 0.16, "optB88-vdW": 0.07, "RPBE": 0.06, "range": "0.10 eV, of values near zero (0.09 eV without RPBE)"}, "clean": {"rev-vdW-DF2": 0.42, "r²SCAN+rVV10": 0.46, "optB88-vdW": 0.41, "RPBE": 0.38}}, "top_above_the_free_molecule_eV": {"covered": {"rev-vdW-DF2": -0.59, "optB88-vdW": -0.64, "RPBE": 0.37, "signs": "differ, but only by RPBE's"}, "clean": {"rev-vdW-DF2": -1.24, "r²SCAN+rVV10": -1.42, "optB88-vdW": -1.19, "RPBE": -0.34}}, "top_above_the_products_eV": {"covered": {"rev-vdW-DF2": 2.47, "optB88-vdW": 2.23, "RPBE": 2.25}, "clean": {"rev-vdW-DF2": 0.62, "r²SCAN+rVV10": 0.74, "optB88-vdW": 0.48, "RPBE": 0.43}}, "reaction_energy_eV": {"covered": {"rev-vdW-DF2": -2.38, "optB88-vdW": -2.16, "RPBE": -2.19, "signs": "agree"}, "clean": {"rev-vdW-DF2": -0.2, "r²SCAN+rVV10": -0.28, "optB88-vdW": -0.08, "RPBE": -0.05}}, "rise_of_the_top_from_the_clean_face_eV": {"rev-vdW-DF2": 0.66, "optB88-vdW": 0.55, "RPBE": 0.71, "range": "0.16 eV, 25% of their mean size (0.11 eV without RPBE)", "signs": "agree"}, "rates": {"about": "By transition-state theory, at kT/h over the highest in free energy of the top and the two sides, with no tunnelling, diffusion or count of equivalent paths. Where two fragments meet, a constant is per site, and is to be multiplied by both coverages. The adsorbate's atoms vibrate harmonically on a rigid slab, with imaginary modes and those under 50 cm⁻¹ raised to that, which understates the entropy of what is loosely bound. They leave out the layer's own vibrations and the entropy of its arrangements.", "°C": [200, 300, 400], "forward": {"rev-vdW-DF2_zero_point_change_to_the_top_eV": -0.02, "rev-vdW-DF2_prefactor_over_the_top_at_300_°C_per_s": "2.1e+12", "log10_rate_constant_per_s": {"rev-vdW-DF2": [11.6, 11.7, 11.8], "r²SCAN+rVV10": [10.9, 11.1, 11.3], "optB88-vdW": [11.8, 11.9, 11.9], "RPBE": [11.9, 12.0, 12.0], "range": [1.0, 0.9, 0.7], "range_without_RPBE": [0.9, 0.8, 0.6]}}, "backward": {"rev-vdW-DF2_zero_point_change_to_the_top_eV": 0.06, "rev-vdW-DF2_prefactor_over_the_top_at_300_°C_per_s": "7.9e+12", "log10_rate_constant_per_s": {"rev-vdW-DF2": [-14.0, -9.3, -6.0], "r²SCAN+rVV10": [-19.9, -14.2, -10.1], "optB88-vdW": [-11.6, -7.3, -4.3], "RPBE": [-11.8, -7.5, -4.4], "range": [8.3, 6.9, 5.8], "range_without_RPBE": [8.3, 6.9, 5.8]}}, "from_the_gas": {"about": "Of an ideal gas that is trapped at every collision, and then either leaves or takes this step, on 15 sites a nm².", "collisions_per_site_and_s_at_10_Pa": [8000.0, 7300.0, 6700.0], "log10_chance_per_collision": {"rev-vdW-DF2": [0.0, 0.0, -0.1], "r²SCAN+rVV10": [0.0, 0.0, 0.0], "optB88-vdW": [0.0, 0.0, 0.0], "RPBE": [-8.2, -7.3, -6.7], "range": [8.2, 7.3, 6.7], "range_without_RPBE": [0.0, 0.0, 0.1]}}}, "in_rev-vdW-DF2": {"apart": {"SiH2Cl2*": "Cl to 1 Co (×2)", "Cl*": "Cl to 2 Co", "SiH2Cl*": "Si to 5 Co; H to 1 Co (×2)"}, "along_the_path": {"before": {"eV_against_the_top_on_the_structures_mesh": -0.03, "parting_Cl1–Si2_Å": 2.08, "bonded": "Cl to 1 Co (×2)"}, "top": {"eV_against_the_top_on_the_structures_mesh": 0.0, "parting_Cl1–Si2_Å": 2.09, "bonded": "Cl to 1 Co"}, "after": {"eV_against_the_top_on_the_structures_mesh": -2.31, "parting_Cl1–Si2_Å": 3.63, "bonded": "Cl to 3 Co; Si to 5 Co; H to 2 Co; Cl to 1 Co"}}, "at_the_top": {"bonds_to_the_slab_Å": {"Cl1–Co(l)": [2.45]}, "own_bonds_Å": {"Cl1–Si2": 2.09, "Si2–H3": 1.48, "Si2–H4": 1.5, "Si2–Cl5": 2.07}, "bader_charge_e": -0.04, "bader_charges_e": {"Cl1": -0.73, "Si2": 2.67, "H3": -0.62, "H4": -0.62, "Cl5": -0.74}, "work_function_eV": {"the_layer_alone": 5.01, "with_it": 4.33}, "moment_of_the_cell_μB": {"the_layer_alone": 41.32, "with_it": 40.97}, "wavenumbers_cm-1": "23i 40 44 59 98 120 178 465 512 528 624 761 820 1983 2196", "structure_Å": "Cl1 0.00 0.00 4.58; Si2 0.87 -1.84 5.06; H3 0.58 -2.09 6.49; H4 0.36 -2.87 4.09; Cl5 2.91 -1.60 4.84; Co(l) 0.41 0.37 2.20"}}, "notes": ["SiH2Cl2* is bound differently on the clean face (Si to 1 Co; H to 1 Co; Cl to 1 Co), so the two faces' values are of unlike states.", "SiH2Cl2* is taken as it lands from the gas, with no full bond from its Si to the slab. A form with one may be much lower, and may be the one in which it lands on another face.", "Past the top further bonds part, to give SiHCl* + Cl* + H*, so the path doesn't end at the equation's products.", "The two faces' tops are bound in unlike ways, so their difference includes a change of path.", "In RPBE the reactant lies above the free molecule at this structure, so barriers and rates from that state mean little there."], "doubts": ["Some of these results are doubtful; see the notes after them."], "notes_on_the_results": {"doubts": ["SiH2Cl2* has a moment, but r²SCAN+rVV10 would make the whole slab a magnet. So that method ran without spin, and its energy includes rev-vdW-DF2's change with spin, of -4.69 eV.", "On PET-MAD 111 of 112 starts of SiH2Cl2* broke up, so it may split as it lands. Its state is only the lowest that stayed whole.", "In rev-vdW-DF2 1 of 3 starts of SiH2Cl2* on the clean face didn't stay as they were. The lowest of those became SiHCl2* + H*, 0.18 eV above the given state, which may be short-lived.", "On PET-MAD 21 of 112 starts of SiH2Cl2* on the clean face broke up, so it may split as it lands. Its state is only the lowest that stayed whole.", "Cl* has a moment, but r²SCAN+rVV10 would make the whole slab a magnet. So that method ran without spin, and its energy includes rev-vdW-DF2's change with spin, of -4.84 eV.", "SiH2Cl* has a moment, but r²SCAN+rVV10 would make the whole slab a magnet. So that method ran without spin, and its energy includes rev-vdW-DF2's change with spin, of -4.42 eV.", "In rev-vdW-DF2 1 of 5 starts of SiH2Cl* didn't stay as they were. The lowest of those became SiH* + Cl* + H*, 0.72 eV below the given state, which may be short-lived.", "The top has a moment, but r²SCAN+rVV10 would make the whole slab a magnet. So that method ran without spin, and its energy includes rev-vdW-DF2's change with spin, of -4.77 eV.", "The layer alone has a moment, but r²SCAN+rVV10 would make the whole slab a magnet. So that method ran without spin, and its energy includes rev-vdW-DF2's change with spin, of -4.89 eV."]}, "run_times": ["a search for a fragment's layers with the learned potential PET-MAD (124 atoms): 4,373 s on 16 vCPUs (AMD EPYC).", "anneals by molecular dynamics, and relaxations with a learned potential, and not DFT (120 atoms): 119 s on one shared H100.", "relaxations with a learned potential, and not DFT (120 atoms): 2 s on one shared H100.", "rev-vdW-DF2 relaxation of a slab in our DFT code, 4 runs (120 atoms): 285 to 376 s each on 16 vCPUs (AMD EPYC).", "rev-vdW-DF2 single point on a slab in our DFT code, with a search for lower electronic states, 3 runs (120 to 125 atoms): 258 to 279 s each on 32 vCPUs (AMD EPYC, Intel Xeon).", "a search for a fragment's poses with the learned potential PET-MAD (125 atoms): 3,074 s on 16 vCPUs (Intel Xeon).", "a search for a step's saddles with the learned potential PET-MAD (125 atoms): 3,847 s on 16 vCPUs (Intel Xeon).", "rev-vdW-DF2 search for a saddle and its ends in our DFT code, with the learned potential PET-MAD choosing the steps (125 atoms): 4,139 s on 16 vCPUs (AMD EPYC).", "r²SCAN+rVV10 single point on a slab in our DFT code, with a search for lower electronic states, 2 runs (120 to 125 atoms): 289 to 601 s each on 16 vCPUs (AMD EPYC, Intel Xeon).", "rev-vdW-DF2 single point on a slab in our DFT code, with a search for lower electronic states, 3 runs (120 to 125 atoms): 103 to 682 s each on 16 vCPUs (AMD EPYC, Intel Xeon).", "optB88-vdW single point on a slab in our DFT code, with a search for lower electronic states, 2 runs (120 to 125 atoms): 281 to 649 s each on 32 vCPUs (AMD EPYC, Intel Xeon).", "RPBE single point on a slab in our DFT code, with a search for lower electronic states, 2 runs (120 to 125 atoms): 314 to 379 s each on 32 vCPUs (AMD EPYC).", "rev-vdW-DF2 force constants of an adsorbate by finite differences in our DFT code (125 atoms): 1,573 s on 16 vCPUs (AMD EPYC)."]}